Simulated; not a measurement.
{"formula": "La2GaAlO6", "space_group": "C2/m", "property": "band gap", "method": {"name": "HSE06, without phonons or spin–orbit coupling, but for the values that name the coupling", "program": "dft"}, "notes": ["Coordinates of k are in the reciprocal axes of the conventional cell."], "values": {"band_gap_eV": 5.32, "gap_type": "indirect", "valence_top_at": "zone-boundary point k = (0.5, 0.5, −0.5)", "conduction_bottom_at": "Γ", "least_direct_gap_eV": 5.44, "least_direct_gap_at": "Γ", "band_gap_with_spin_orbit_eV": 5.32}, "structure": {"cell": {"a": 9.402, "b": 5.424, "c": 5.46, "beta": 125.44}, "sites": [["La", "4i", 0.2499, 0, 0.747], ["Ga", "2a", 0, 0, 0], ["Al", "2d", 0, 0.5, 0.5], ["O", "4i", 0.2546, 0, 0.1967], ["O", "8j", 0.0304, 0.2542, 0.2853]], "relaxed_in": "r²SCAN", "starting_structure": "a calculated one from the Alexandria database"}, "ground_state": {"method": "r²SCAN", "program": "dft", "energy_above_hull_meV_per_atom": 4, "band_gap_eV": 4.39, "magnetic_order": "none"}, "notes_on_the_results": {"notes": ["Spin–orbit coupling doesn't change the gap in r²SCAN on this structure, and so is taken not to change HSE06's.", "The remaining notes are on the crystal's structure and ground state.", "The crystal's relaxation began in space group P2_1/c with 20 atoms in the primitive cell, and ended within 0.03 Å of the higher symmetry of space group C2/m."], "on_the_method": {"known_error": "In our tests on crystals other than halides to which it gave 4 to 6 eV, HSE06 missed 14 measured band gaps by 0.4 eV on average, nearly always too narrow, and 28 edges of absorption by as much, either way."}}, "run_times": {"this_property": ["HSE06 single point with band energies (10 atoms, 48 k-points, bands at 5 k-points): 16 s on 16 vCPUs (AMD EPYC).", "r²SCAN+SOC single point with band energies (10 atoms, 72 k-points, with a search for the band edges over many further k-points): 13 s on 16 vCPUs (AMD EPYC).", "Together these used 7.7 vCPU-minutes.", "Of these, the runs added for a study of the band edges with spin–orbit coupling (methods run: r²SCAN+SOC) used 3.5 vCPU-minutes.", "A calculation may also rest on runs that weren't added for it."]}}